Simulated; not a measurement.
{"step": "MoO2(CH3)Br* → MoO2Br* + CH3*", "face": "Mo(111)", "about": "Part of a network of reactions for the thermal atomic layer deposition of Mo on itself. The slab was cut from the crystal at rev-vdW-DF2's lattice (a = 3.149 Å), and is 9.7 Å thick, with its lowest 50% of atoms held. In rev-vdW-DF2 its surface energy is 8% above that of the lowest face that was tried, (110). In rev-vdW-DF2's tests of this slab with Cl, CO and an adatom, a finer k-mesh than the energies' moved an energy of adsorption by up to 0.03 eV (1.5%), a wider cell (where the site was the same) by 0.010 eV (0.6%), and more held layers by 0.06 eV (3.7%), where the percentages are of those energies' mean size.", "method": "Plane-wave PAW DFT in our DFT code. rev-vdW-DF2 made the structures and vibrations, from starts that learned potentials proposed, and r²SCAN+rVV10, optB88-vdW and RPBE are single points on those structures. optB88-vdW is close kin to rev-vdW-DF2, so their agreement shows little, and RPBE has no dispersion, so it binds large fragments too weakly. A star marks what is adsorbed. Each fragment is alone in its cell on a clean face, where a film that grows is crowded and rough. Energies are electronic, with no zero-point energy unless they say so. The slab is Mo84, with its lowest 42 atoms held, in a cell of 1.20 nm² by 25 Å, with a dipole correction. Its k-mesh is 2×2 shifted for structures and 3×3 shifted for energies, which are extrapolated from a Gaussian smearing of 0.2 eV. Each energy had a search for lower electronic states. rev-vdW-DF2's also tested for a magnet, and the other methods have spin only where it found one. Wavenumbers are with the slab held still, so by the reduced mass the stretch of a bond to one of its atoms is too low, by up to about half where that atom is much the lighter. Reactants and products are each at their lowest found, and apart, from runs that aren't among those timed here. Atoms count as bonded within 1.22 times the sum of their covalent radii plus 0.1 Å, and hollows of different stacking aren't told apart.", "search": "The learned potential PET-MAD began 18 scans and 40 guesses with the bonds half made, and refined the lowest, which it also tried at 24 other places. Another learned potential climbed from 32 copies of the lowest tops. DFT tried 2 of the lowest paths, and a lower one may exist. Moves between sites and conformers are taken to be faster than the step. One calculator jumped between all these structures, which is the likely cause of any warning on its trajectory's energy.", "known_errors": ["Against 15 barriers of small molecules on Ru, Rh, Ir and NiAl, derived from measurements (three are those of functionals that match molecular beams, one of them RPBE), the mean absolute error was 0.41 eV (46% of the mean size) in rev-vdW-DF2, 0.50 (55%) in r²SCAN+rVV10, 0.35 (39%) in optB88-vdW and 0.16 (18%) in RPBE. On average rev-vdW-DF2 put the 7 from the gas 0.56 eV (77%) too low, the 5 splittings on the surface 0.29 eV (31%) too low and the 3 recombinations 0.28 eV (22%) too high. In rev-vdW-DF2, 29 differences between them of over 0.2 eV (0.87 on average) were 58% off, and 86% had the right sign. So rev-vdW-DF2 missed our pass mark (0.2 eV and 25%, with differences under 50% off and 85% right in sign). RPBE met it. Trends between faces are barely tested. No measured case had a halogen, a precursor or a large ligand, or was on Mo or a silicide.", "In all 26 whole reactions that were checked against tabulated enthalpies (of metal halides, carbonyls and RuO₄), all four methods put the way from the gaseous precursor to the film too far uphill, by a mean 1.6 to 1.9 eV a molecule (47% to 57% of the mean size). Their spread doesn't show this error, and how it's shared among the steps is unknown.", "A random 162 steps were searched again on PET-MAD alone, about three times as hard and from another seed. In rev-vdW-DF2 its top was over 0.1 eV lower (about 14% of a typical barrier) in 24, and that much higher in 11. Only 10 of the lower ones were converged saddles that lead to the products, and those were at most 0.5 eV lower.", "As a test of the program alone, VASP made r²SCAN+rVV10 single points on the same structures for 1099 steps of smaller fragments without spin. Its barriers differed from our DFT code's by a mean 0.004 eV (0.6% of their mean size), and by at most 0.03."], "outcome": "The top is a saddle that was converged on DFT's forces, with a negative curvature along its mode. DFT relaxations from its two sides gave the structures before and after it. Those could stop at 0.05 eV/Å, so either may be a shelf and no true minimum.", "top_above_the_reactants_eV": {"rev-vdW-DF2": 0.04, "r²SCAN+rVV10": 0.04, "optB88-vdW": 0.02, "RPBE": 0.02, "range": "0.02 eV, of values near zero (0.02 eV without RPBE)"}, "reaction_energy_eV": {"rev-vdW-DF2": -0.32, "r²SCAN+rVV10": -0.37, "optB88-vdW": -0.35, "RPBE": -0.42, "range": "0.10 eV, 27% of their mean size (0.05 eV without RPBE)", "signs": "agree"}, "rates": {"about": "By transition-state theory, at kT/h over the highest in free energy of the top and the two sides, with no tunnelling, diffusion or count of equivalent paths. Where two fragments meet, a constant is per site, and is to be multiplied by both coverages. The adsorbate's atoms vibrate harmonically on a rigid slab, with imaginary modes and those under 50 cm⁻¹ raised to that, which understates the entropy of what is loosely bound.", "°C": [200, 300, 400], "forward": {"rev-vdW-DF2_zero_point_change_to_the_top_eV": -0.01, "rev-vdW-DF2_prefactor_over_the_top_at_300_°C_per_s": "6.5e+12", "log10_rate_constant_per_s": {"rev-vdW-DF2": [12.5, 12.6, 12.6], "r²SCAN+rVV10": [12.5, 12.6, 12.6], "optB88-vdW": [12.7, 12.8, 12.8], "RPBE": [12.7, 12.8, 12.8], "range": [0.2, 0.2, 0.2], "range_without_RPBE": [0.2, 0.2, 0.2]}}, "backward": {"rev-vdW-DF2_zero_point_change_to_the_top_eV": -0.02, "rev-vdW-DF2_prefactor_over_the_top_at_300_°C_per_s": "4.0e+12", "log10_rate_constant_per_s": {"rev-vdW-DF2": [8.9, 9.6, 10.0], "r²SCAN+rVV10": [8.3, 9.1, 9.6], "optB88-vdW": [8.8, 9.5, 10.0], "RPBE": [8.1, 8.9, 9.5], "range": [0.8, 0.7, 0.5], "range_without_RPBE": [0.6, 0.5, 0.4]}}}, "in_rev-vdW-DF2": {"apart": {"MoO2(CH3)Br*": "Mo to 7 Mo; Br to 1 Mo; C to 2 Mo; O to 2 Mo (×2)", "MoO2Br*": "Mo to 7 Mo; Br to 1 Mo; O to 2 Mo (×2)", "CH3*": "C to 3 Mo"}, "along_the_path": {"before": {"eV_against_the_top_on_the_structures_mesh": -0.04, "parting_Mo1–C3_Å": 2.51, "bonded": "Mo to 7 Mo; Br to 1 Mo; C to 2 Mo; O to 2 Mo (×2)"}, "top": {"eV_against_the_top_on_the_structures_mesh": 0.0, "parting_Mo1–C3_Å": 2.83, "bonded": "Mo to 7 Mo; Br to 1 Mo; C to 2 Mo; O to 2 Mo (×2)"}, "after": {"eV_against_the_top_on_the_structures_mesh": -0.22, "parting_Mo1–C3_Å": 3.51, "bonded": "Mo to 7 Mo; Br to 1 Mo; C to 3 Mo; H to 1 Mo; O to 2 Mo (×2)"}}, "at_the_top": {"bonds_to_the_slab_Å": {"Mo1–Mo(s)": [2.49, 2.74, 2.81, 2.85, 2.96, 2.96, 3.15], "Br2–Mo(s)": [2.53], "C3–Mo(s)": [2.4, 2.4], "O7–Mo(s)": [2.01, 2.13], "O8–Mo(s)": [2.04, 2.1]}, "own_bonds_Å": {"Mo1–Br2": 2.75, "C3–H4": 1.11, "C3–H5": 1.12, "C3–H6": 1.11, "Mo1–O7": 2.02, "Mo1–O8": 2.02}, "bader_charge_e": -2.21, "bader_charges_e": {"Mo1": 0.9, "Br2": -0.47, "C3": -0.45, "H4": -0.02, "H5": -0.0, "H6": -0.02, "O7": -1.08, "O8": -1.07}, "work_function_eV": {"clean": 4.27, "with_it": 4.44}, "d_band_centre_of_the_bonded_atoms_when_clean_eV": -0.17, "largest_move_of_a_slab_atom_Å": 0.25, "wavenumbers_cm-1": "152i 55 79 142 148 156 182 208 280 292 337 350 416 422 438 528 540 593 1197 1293 1352 2737 2800 2815", "structure_Å": "Mo1 0.00 0.00 0.95; Br2 -0.66 2.06 2.64; C3 0.13 -2.74 1.65; H4 0.82 -3.59 1.86; H5 -0.86 -3.16 1.99; H6 0.40 -1.98 2.42; O7 1.85 0.77 1.25; O8 -1.93 -0.51 1.25; Mo(s) 0.04 -0.13 -1.54; Mo(s) 0.88 -2.59 -0.62; Mo(s) 1.75 1.83 -0.59; Mo(s) -2.52 0.33 -0.58; Mo(s) -1.60 -2.15 0.10; Mo(s) 2.63 -0.65 0.07; Mo(s) -0.85 2.48 0.15"}}, "run_times": ["a search for a fragment's poses with the learned potential PET-MAD (92 atoms): 668 s on 16 vCPUs (AMD EPYC).", "a search for a step's saddles with the learned potential PET-MAD (92 atoms): 1,038 s on 16 vCPUs (AMD EPYC).", "rev-vdW-DF2 search for a saddle and its ends in our DFT code, with the learned potential PET-MAD choosing the steps (92 atoms): 974 s on 16 vCPUs (AMD EPYC).", "rev-vdW-DF2 relaxation of a slab in our DFT code (84 atoms): 71 s on 16 vCPUs (Intel Xeon).", "rev-vdW-DF2 single point on a slab in our DFT code, with a search for lower electronic states, 3 runs (84 to 92 atoms): 55 to 929 s each on 16 vCPUs (AMD EPYC, Intel Xeon).", "r²SCAN+rVV10 single point on a slab in our DFT code, with a search for lower electronic states, 2 runs (84 to 92 atoms): 183 to 224 s each on 16 vCPUs (AMD EPYC).", "optB88-vdW single point on a slab in our DFT code, with a search for lower electronic states, 2 runs (84 to 92 atoms): 81 to 87 s each on 16 vCPUs (AMD EPYC, Intel Xeon).", "RPBE single point on a slab in our DFT code, with a search for lower electronic states, 2 runs (84 to 92 atoms): 101 to 168 s each on 16 vCPUs (AMD EPYC, Intel Xeon).", "searches for saddles and their ends with a learned potential, and not DFT (92 atoms): 29 s on one shared H100.", "rev-vdW-DF2 force constants of an adsorbate by finite differences in our DFT code, 2 runs (92 atoms): 766 to 1,399 s each on 16 vCPUs (Intel Xeon)."]}